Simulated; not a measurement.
{"formula": "Li3Pa3ZrSe8", "space_group": "R-3m", "property": "band gap", "method": {"name": "HSE06, without phonons or spin–orbit coupling", "program": "dft", "known_error": "We have no test on such magnets, and in our tests on four magnetic dioxides of actinides HSE06 missed the measured gap by 0.3 eV on average."}, "notes": ["Whether the gap is direct is judged in the zone of the magnetic cell, which is twice as large as the crystal's primitive cell and folds its bands.", "HSE06 with spin–orbit coupling isn't set up here for magnets.", "Spin–orbit coupling, which is left out, splits a partly filled f shell, and may change this gap markedly.", "The remaining notes are on the crystal's structure and ground state.", "Few compounds of Pa have been made, so a missing competing phase is likelier than usual.", "A partly filled 5f shell has several states in r²SCAN, and a calculation can end in one that is up to 0.1 eV per atom above the lowest, with another gap and another ranking of the magnetic orders.", "r²SCAN puts the filled 5f levels of protactinium too high and the empty ones too low, which can close a gap.", "r²SCAN can give a metal moments that are too large, or that the real one lacks, and can choose the wrong order."], "caution": "The crystal's structure or ground state is in some doubt; see the notes after the results.", "values": {"band_gap_eV": 0.14, "gap_type": "indirect", "least_direct_gap_eV": 0.17, "band_gap_with_spin_orbit_eV": null}, "structure": {"cell": {"a": 8, "c": 19.989}, "sites": [["Li", "9d", 0.5, 0, 0.5], ["Pa", "9e", 0.5, 0, 0], ["Zr", "3a", 0, 0, 0], ["Se", "6c", 0, 0, 0.2444], ["Se", "18h", 0.1592, 0.8408, 0.083]], "relaxed_in": "r²SCAN", "starting_structure": "a calculated one from the Alexandria database"}, "ground_state": {"method": "r²SCAN", "program": "dft", "energy_above_hull_meV_per_atom": 41, "band_gap_eV": 0.0, "band_gap_with_spin_orbit_eV": 0.0, "magnetic_order": "antiferromagnetic"}, "notes_on_the_results": {"notes": ["The remaining notes are on the crystal's structure and ground state.", "The ground state's moments on protactinium are the spins alone, without the orbital moments that spin–orbit coupling brings. The real moments on protactinium, and their order, may be quite different, or they may vanish.", "Spin–orbit coupling takes the ground state's density of states at the Fermi level from 0.49 to 0.80 per eV per atom. So large a change may come from a sharp peak, and is then unreliable."]}, "run_times": {"this_property": ["HSE06 single point with band energies, 3 runs (30 atoms, 16 k-points, spin-polarised): from 13 min (bands at 5 k-points) to 33 min (bands at 6 k-points) on 32 vCPUs (Intel Xeon), summing to 63 min.", "PBEsol+U single point, 2 runs (30 atoms, 4 k-points, spin-polarised): 37 to 97 s each on 4 vCPUs (Intel Xeon).", "PBEsol+U search for the lowest filling of the orbitals (30 atoms, 4 k-points, spin-polarised, light settings): 80 s on 4 vCPUs (Intel Xeon).", "Together these used 34 vCPU-hours."]}}